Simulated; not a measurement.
{"what": "The passage of one Sc atom through monolayer InSe with no defect.", "series": ["Metals through monolayer InSe with no defect (the metal changes)", "Sc through openings in monolayer InSe (the opening changes)", "Sc through sheets with no defect (the sheet changes)"], "method": "Plane-wave PAW DFT in our DFT code, with a smooth cutoff about 450 eV, Gaussian smearing of 0.01 eV, a dipole correction and a search for lower electronic states at each minimum and top. Structures, and every value that names no other method, are from r²SCAN+rVV10 on Γ alone, at its own lattice constant. The values of HSE06+rVV10, rev-vdW-DF2, RPBE are single points at those structures, and not their own minima or saddles. HSE06's rVV10 has our DFT code's own fitted damping. RPBE has no dispersion. Each value under energies includes the change that r²SCAN+rVV10 gave on a Γ-centred 3×3 k-mesh. The periodic cell is neutral, with one guest, and the sheet free-standing, with no substrate, metal film or field. Energies are static, with no zero-point or thermal terms, and with collinear spin and no spin–orbit coupling.", "search": "The learned potential PET-MAD-S 1.6 proposed the structures: it dropped the atom on up to ten spots of each face (or of one, where they're alike) and put it at 16 random places in the sheet, all within 2.9 Å of the cell's middle, and relaxed 3 ways through, of which 2 had their minima relaxed in DFT. The minima and tops given here were then relaxed in r²SCAN+rVV10, with every atom free and the cell fixed, the tops by a climbing elastic band. The atom was also dropped on any of the usual sites that those lacked in r²SCAN+rVV10 itself. The path is the lowest over all those hops, which may be joined through copies by symmetry. Hops that looked far lower than the highest weren't climbed. No path was tried on which the atom stays behind in place of one of the sheet's, so a lower route may exist.", "lab_check": "The barriers are unchecked, as we found no measured one for a metal's passage through a known opening. Against related measurements, mostly on supported sheets or bulk crystals, r²SCAN+rVV10 missed two of our marks. Taking a top under the free atom's energy plus 0.3 eV as passable, it gave 4 of 5 reported outcomes (3 of them inferred with DFT's help), but not the only one that was blocked, Au at bilayer silica. For K on graphene it gave a binding 46% (0.46 eV) stronger, and a height just over 7% lower, than those on graphite, against marks of 25% and 7%. It met our marks on 6 bond lengths in graphene's holes (1.2% off on average; 4 are EXAFS fits of N-doped carbon powders) and on adatoms' sites and magnetism (5 of 6 right, but not Co's site).", "known_errors": "The search can miss a lower path or minimum. A second one, with other random starts and twice the effort, moved 5 of 58 random cases' barriers by over 0.1 eV: one down by 0.4 eV (53%), and four up by 8 to 14%. Another learned potential led DFT to a barrier over 0.1 eV lower in 2 of 27 (by 4 to 5%), and to such a deeper minimum in 1 of 28 (by 7% of its binding). Cells about twice as large moved 10 barriers by 0.05 eV on average (1.5% of their mean, but 45% of the smallest), and their binding energies by up to 7%, though the cases that depend most on the k-mesh weren't among them. In 4 cases VASP, on the same structures, differed by up to 0.02 eV in the barrier (at most 8%) and up to 0.13 eV in the binding energy (29% of that one).", "definitions": "A minimum counts if the guest has pulled none of the sheet's atoms from its place, or else only where no other was found. A landing is the lowest such one that an atom dropped from that side relaxed into, which can lie within the sheet, or at which the proposed paths stopped at over 3.2 Å from the middle on that side, if the way from there has the same top. A barrier is the path's top over that landing, so it leaves out the energy to get away again afterwards. The binding energy is the free atom's and the empty sheet's, less that of the deepest minimum that counts, which needn't lie on the path. A height is over the sheet's middle plane, as that lies about the atom. The solid metal is hcp Sc. An atom is out of its place if it has lost over half of its bonds or, except at a landing, if the guest has taken its site. Such exchanges weren't searched for, and can lie much deeper.", "empty_sheet": {"cell": "In32Se32", "unstrained_lattice_constant_A": 4.007, "faces_are_alike": true, "widest_straight_channel_radius_to_the_nuclei_A": 2.31, "cell_moment_muB": {"r²SCAN+rVV10": 0.0, "HSE06+rVV10": 0.0, "rev-vdW-DF2": 0.0, "RPBE": 0.0}, "highest_filled_and_lowest_empty_level_from_the_upper_vacuum_eV": {"r²SCAN+rVV10": [-6.32, -4.19], "HSE06+rVV10": [-6.59, -4.11]}}, "free_atom_moment_muB": {"r²SCAN+rVV10": 1.0, "HSE06+rVV10": 1.0, "rev-vdW-DF2": 1.0, "RPBE": 1.0}, "energies": {"barrier_from_above_eV": {"r²SCAN+rVV10": 1.0, "HSE06+rVV10": 0.89, "rev-vdW-DF2": 0.85, "RPBE": 1.07}, "binding_energy_eV": {"r²SCAN+rVV10": 3.18, "HSE06+rVV10": 2.85, "rev-vdW-DF2": 3.24, "RPBE": 2.74}, "top_over_the_free_atom_eV": {"r²SCAN+rVV10": -2.18, "HSE06+rVV10": -1.96, "rev-vdW-DF2": -2.39, "RPBE": -1.67}, "deepest_minimum_over_the_solid_metal_eV": {"r²SCAN+rVV10": 1.02}, "top_over_the_solid_metal_eV": {"r²SCAN+rVV10": 2.02}}, "agreement": {"barrier_from_above": "The 4 functionals span 0.22 eV (22% of r²SCAN+rVV10's value), and agree on the sign.", "binding_energy": "The 4 functionals span 0.50 eV (16% of r²SCAN+rVV10's value), and agree on the sign.", "top_over_the_free_atom": "The 4 functionals span 0.72 eV (33% of r²SCAN+rVV10's value), and agree on the sign."}, "rates": {"about": "log₁₀ of the passages a second of an atom at the upper landing, by Arrhenius's law with an assumed, and not calculated, attempt frequency of 10¹³ per second. It leaves out getting away on the far side, and the atom's leaving by easier ways.", "at_100_C": {"r²SCAN+rVV10": -0.5, "HSE06+rVV10": 1.0, "rev-vdW-DF2": 1.5, "RPBE": -1.5, "spread_in_decades": 3.0}, "at_400_C": {"r²SCAN+rVV10": 5.5, "HSE06+rVV10": 6.3, "rev-vdW-DF2": 6.6, "RPBE": 5.0, "spread_in_decades": 1.6}}, "landing_from_above": {"height_A": 3.54, "nearest_neighbours_A": {"Se": [2.58, 2.59, 2.61], "In": [2.79]}, "guest_hirshfeld_moment_muB": 0.33, "guest_bader_charge_e": 1.58, "sheet_bonds_opened": ["In–Se from 2.64 to 3.24 Å", "In–Se from 2.64 to 3.76 Å", "In–Se from 2.64 to 4.22 Å"], "largest_move_of_a_sheet_atom_A": 1.39, "cell_moment_muB": {"r²SCAN+rVV10": 1.0, "HSE06+rVV10": 1.0, "rev-vdW-DF2": 1.0, "RPBE": 1.0}, "highest_filled_and_lowest_empty_level_from_the_upper_vacuum_eV": {"r²SCAN+rVV10": [-4.79, -4.06], "HSE06+rVV10": [-4.91, -3.98]}}, "top_of_the_path": {"height_A": 2.66, "nearest_neighbours_A": {"Se": [2.54, 2.58, 2.67], "In": [2.71, 2.99, 3.22]}, "guest_hirshfeld_moment_muB": 0.5, "guest_bader_charge_e": 1.44, "sheet_bonds_opened": ["In–In from 2.79 to 3.31 Å", "In–Se from 2.64 to 3.30 Å", "In–Se from 2.64 to 3.34 Å"], "largest_move_of_a_sheet_atom_A": 1.4, "cell_moment_muB": {"r²SCAN+rVV10": 1.0, "HSE06+rVV10": 1.0, "rev-vdW-DF2": 1.0, "RPBE": 1.0}, "highest_filled_and_lowest_empty_level_from_the_upper_vacuum_eV": {"r²SCAN+rVV10": [-4.75, -4.02], "HSE06+rVV10": [-4.96, -3.94]}, "energy_of_bending_the_sheet_alone_eV": 3.73}, "lower_minimum_with_an_atom_of_the_sheet_out_of_its_place": {"under_the_deepest_that_counts_eV": 0.44, "height_A": 1.82, "from_the_axis_A": 2.29, "nearest_neighbours_A": {"Se": [2.57, 2.6, 2.6], "In": [2.96, 2.96]}, "sheet_bonds_opened": ["In–Se from 2.64 to 3.72 Å", "In–Se from 2.64 to 4.37 Å", "In–Se from 2.64 to 5.09 Å", "In–Se from 2.64 to 4.21 Å"], "sheet_bonds_made": ["In–Se from 4.68 to 2.66 Å"]}, "path": {"about": "From above to below, in r²SCAN+rVV10, without the finer mesh. Energies count from the landing from above, and the images' include the smearing's entropy.", "steps": [{"minimum_eV": 0.0, "height_A": 3.54, "nearest_neighbours_A": {"Se": [2.58, 2.59, 2.61], "In": [2.79]}}, {"hop": "climbed", "top_eV": 0.26, "images_height_A": [3.54, 3.61, 3.63, 3.86, 3.85], "images_eV": [0.0, 0.01, 0.03, 0.26, 0.26], "images_cell_moment_muB": [1.0, 1.0, 1.0, 1.0, 1.0]}, {"minimum_eV": 0.26, "height_A": 3.85, "nearest_neighbours_A": {"Se": [2.55, 2.62, 2.63], "In": [2.72]}}, {"hop": "climbed", "top_eV": 0.49, "images_height_A": [3.85, 3.84, 3.72, 3.51, 3.45], "images_eV": [0.26, 0.33, 0.49, 0.3, 0.26], "images_cell_moment_muB": [1.0, 1.0, 1.0, 1.0, 1.0]}, {"minimum_eV": 0.26, "height_A": 3.45, "nearest_neighbours_A": {"Se": [2.56, 2.58, 2.58], "In": [2.78, 3.32]}}, {"hop": "climbed", "top_eV": 0.99, "images_height_A": [3.45, 3.29, 3.17, 2.66, 1.95, 1.31, 1.11, 1.38, 1.95], "images_eV": [0.26, 0.13, 0.51, 0.99, 0.7, 0.73, 0.78, 0.8, 0.7], "images_cell_moment_muB": [1.0, 1.0, 1.0, 1.0, 1.0, 1.0, 1.0, 1.0, 1.0], "its_dips_relaxed": [{"minimum_eV": 0.04, "height_A": 3.41, "nearest_neighbours_A": {"Se": [2.46, 2.75, 2.75], "In": [2.91, 2.91]}}, {"minimum_eV": 0.7, "height_A": 1.95, "nearest_neighbours_A": {"Se": [2.56, 2.56, 2.78], "In": [2.71, 3.04, 3.13, 3.13]}}]}, {"minimum_eV": 0.7, "height_A": 1.95, "nearest_neighbours_A": {"Se": [2.56, 2.56, 2.78], "In": [2.71, 3.04, 3.13, 3.13]}}, {"hop": "climbed", "top_eV": 0.88, "images_height_A": [1.95, 1.41, 1.12, 0.82, 0.49, 0.46, 0.44, 0.11, 0.01], "images_eV": [0.7, 0.8, 0.71, 0.82, 0.68, 0.88, 0.68, 0.7, 0.59], "images_cell_moment_muB": [1.0, 1.0, 1.0, 1.0, 1.0, 1.0, 1.0, 1.0, 1.0], "its_dips_relaxed": [{"minimum_eV": 0.66, "height_A": 1.22, "nearest_neighbours_A": {"Se": [2.54, 2.71, 2.83], "In": [2.76, 2.99, 3.0, 3.08, 3.22]}}, {"minimum_eV": 0.68, "height_A": 0.46, "nearest_neighbours_A": {"In": [2.72, 2.88, 3.06, 3.11, 3.22], "Se": [2.75, 2.77, 2.8]}}]}, {"minimum_eV": 0.59, "height_A": -0.0, "nearest_neighbours_A": {"Se": [2.65, 2.65], "In": [2.79, 2.79, 3.15, 3.15, 3.16, 3.16]}}, {"hop": "a copy of another by symmetry", "top_eV": 0.88, "images_height_A": [-0.01, -0.11, -0.44, -0.46, -0.49, -0.82, -1.12, -1.41, -1.95], "images_eV": [0.59, 0.7, 0.68, 0.88, 0.68, 0.82, 0.71, 0.8, 0.7], "images_cell_moment_muB": [1.0, 1.0, 1.0, 1.0, 1.0, 1.0, 1.0, 1.0, 1.0], "its_dips_relaxed": [{"minimum_eV": 0.66, "height_A": -1.22, "nearest_neighbours_A": {"Se": [2.54, 2.71, 2.83], "In": [2.76, 2.99, 3.0, 3.08, 3.22]}}, {"minimum_eV": 0.68, "height_A": -0.46, "nearest_neighbours_A": {"In": [2.72, 2.88, 3.06, 3.11, 3.22], "Se": [2.75, 2.77, 2.8]}}]}, {"minimum_eV": 0.7, "height_A": -1.95, "nearest_neighbours_A": {"Se": [2.56, 2.56, 2.78], "In": [2.71, 3.04, 3.13, 3.13]}}, {"hop": "a copy of another by symmetry", "top_eV": 0.99, "images_height_A": [-1.95, -1.38, -1.11, -1.31, -1.95, -2.66, -3.17, -3.29, -3.45], "images_eV": [0.7, 0.8, 0.78, 0.73, 0.7, 0.99, 0.51, 0.13, 0.26], "images_cell_moment_muB": [1.0, 1.0, 1.0, 1.0, 1.0, 1.0, 1.0, 1.0, 1.0], "its_dips_relaxed": [{"minimum_eV": 0.04, "height_A": -3.41, "nearest_neighbours_A": {"Se": [2.46, 2.75, 2.75], "In": [2.91, 2.91]}}, {"minimum_eV": 0.7, "height_A": -1.95, "nearest_neighbours_A": {"Se": [2.56, 2.56, 2.78], "In": [2.71, 3.04, 3.13, 3.13]}}]}, {"minimum_eV": 0.26, "height_A": -3.45, "nearest_neighbours_A": {"Se": [2.56, 2.58, 2.58], "In": [2.78, 3.32]}}, {"hop": "a copy of another by symmetry", "top_eV": 0.49, "images_height_A": [-3.45, -3.51, -3.72, -3.84, -3.85], "images_eV": [0.26, 0.3, 0.49, 0.33, 0.26], "images_cell_moment_muB": [1.0, 1.0, 1.0, 1.0, 1.0]}, {"minimum_eV": 0.26, "height_A": -3.85, "nearest_neighbours_A": {"Se": [2.55, 2.62, 2.63], "In": [2.72]}}, {"hop": "a copy of another by symmetry", "top_eV": 0.26, "images_height_A": [-3.85, -3.86, -3.63, -3.61, -3.54], "images_eV": [0.26, 0.26, 0.03, 0.01, 0.0], "images_cell_moment_muB": [1.0, 1.0, 1.0, 1.0, 1.0]}, {"minimum_eV": 0.0, "height_A": -3.54, "nearest_neighbours_A": {"Se": [2.58, 2.59, 2.61], "In": [2.79]}}], "higher_paths_tops_eV": [1.12, 1.15]}, "structures": {"about": "Cartesian positions in Å, from r²SCAN+rVV10, of the guest and of 24 of the sheet's atoms about its way.", "cell": [[16.03, 0.0, 0.0], [-8.015, 13.882, 0.0], [0.0, 0.0, 19.0]], "empty": ["In 0.00 2.31 1.39", "In 0.00 2.31 -1.39", "Se 2.00 1.16 2.67", "Se 2.00 1.16 -2.67", "Se 0.00 4.63 2.67", "Se 0.00 4.63 -2.67", "In 2.00 -1.16 1.39", "In 2.00 -1.16 -1.39", "Se 4.01 -2.31 2.67", "Se 4.01 -2.31 -2.67", "In 4.01 2.31 1.39", "In 4.01 2.31 -1.39", "Se -4.01 -2.31 2.67", "Se -4.01 -2.31 -2.67", "In -4.01 2.31 1.39", "In -4.01 2.31 -1.39", "Se -2.00 1.16 2.67", "Se -2.00 1.16 -2.67", "In 0.00 -4.63 1.39", "In 0.00 -4.63 -1.39", "In -2.00 -1.16 1.39", "In -2.00 -1.16 -1.39", "Se 0.00 -2.31 2.67", "Se 0.00 -2.31 -2.67"], "landing_from_above": ["Sc 0.02 2.53 3.09", "In 0.88 2.84 0.45", "In -0.04 2.05 -1.98", "Se 2.14 1.03 2.83", "Se 2.19 1.00 -3.08", "Se -0.08 5.11 3.29", "Se -0.03 4.67 -2.78", "In 1.99 -1.15 1.29", "In 2.03 -1.12 -1.52", "Se 3.97 -2.29 2.62", "Se 4.04 -2.38 -2.67", "In 4.02 2.30 1.39", "In 3.87 2.24 -1.43", "Se -3.97 -2.27 2.64", "Se -4.05 -2.36 -2.63", "In -3.96 2.32 1.38", "In -3.97 2.25 -1.42", "Se -2.13 1.11 2.85", "Se -2.23 1.02 -3.01", "In -0.02 -4.65 1.39", "In -0.02 -4.66 -1.39", "In -1.99 -1.08 1.35", "In -2.05 -1.12 -1.45", "Se 0.00 -2.28 2.59", "Se -0.02 -2.33 -2.65"], "top_of_the_path": ["Sc -0.08 0.29 2.83", "In -0.04 2.99 2.61", "In -0.05 2.20 -0.60", "Se 2.44 0.82 2.77", "Se 1.83 1.21 -2.41", "Se 0.02 5.50 2.97", "Se -0.01 4.41 -2.38", "In 2.19 -1.34 1.23", "In 2.02 -1.22 -1.52", "Se 4.08 -2.41 2.65", "Se 4.04 -2.34 -2.80", "In 4.08 2.34 1.36", "In 3.98 2.28 -1.41", "Se -3.99 -2.37 2.57", "Se -4.08 -2.35 -2.86", "In -4.06 2.32 1.42", "In -3.98 2.27 -1.37", "Se -2.56 0.83 3.00", "Se -1.87 1.22 -2.48", "In 0.00 -4.71 1.27", "In 0.00 -4.65 -1.52", "In -2.09 -1.19 1.18", "In -2.06 -1.22 -1.59", "Se 0.05 -2.36 2.64", "Se 0.00 -2.35 -2.79"]}, "run_times": ["relaxation with r²SCAN+rVV10 in our DFT code (4 atoms): 9 s on 8 vCPUs (AMD EPYC).", "starting structures, relaxed by the learned potential PET-MAD-S 1.6 (64 atoms): 29 s on 4 vCPUs (AMD EPYC).", "r²SCAN+rVV10 relaxations in our DFT code, with searches for lower electronic states, 26 runs (64 to 65 atoms): 48 to 823 s each on 16 vCPUs (AMD EPYC, Intel Xeon).", "a search for resting places and paths, by the learned potential PET-MAD-S 1.6 (65 atoms): 832 s on 8 vCPUs (AMD EPYC).", "r²SCAN+rVV10 climbing elastic band in our DFT code, with a search for lower electronic states at its top, 14 runs (65 atoms): 862 to 2,350 s each on 16 vCPUs (AMD EPYC, Intel Xeon).", "single points in our DFT code, with searches for lower electronic states, by r²SCAN+rVV10, rev-vdW-DF2, RPBE, 4 runs (1 to 65 atoms): 42 to 446 s each on 16 vCPUs (AMD EPYC, Intel Xeon).", "HSE06+rVV10 single point in our DFT code, started from r²SCAN+rVV10's, with searches for lower electronic states, 2 runs (65 atoms): 28 to 30 s each on one H100.", "single points in our DFT code, with searches for lower electronic states, by r²SCAN+rVV10 (64 atoms): 108 s on 16 vCPUs (Intel Xeon).", "HSE06+rVV10 single point in our DFT code, started from r²SCAN+rVV10's, with searches for lower electronic states, 2 runs (1 to 64 atoms): 17 to 27 s each on one H200.", "r²SCAN+rVV10 relaxation of the solid metal in our DFT code (2 atoms): 19 s on 8 vCPUs (AMD EPYC)."]}